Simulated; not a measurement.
{"formula": "MgPtTe2", "space_group": "Immm", "property": "Bader charges", "method": {"name": "r²SCAN+rVV10, with Bader's analysis of the density", "program": "our DFT code", "known_error": "In our tests on over 100 crystals, our DFT code's and VASP's mean charges of an element differed by 0.01 e in the median, and by about 0.3 e at most, in perchlorates, where our DFT code's match a calculation with all the electrons."}, "notes": ["A Bader charge is not an oxidation state: in a salt it's usually smaller, and in an alloy it also counts how the atoms share the space.", "Our own script averages the atoms' charges, and gives any maximum of the density on a bond between two like atoms of a non-metal or metalloid to those atoms.", "Electrons between the atoms, as in an electride, count as an atom's unless the density has a maximum there.", "The values leave out spin–orbit coupling."], "values": {"mean_charges_e": {"Mg": 1.63, "Pt": -0.94, "Te": -0.35}, "mean_basin_volumes_Å3": {"Mg": 6.6, "Pt": 27.9, "Te": 36.5}}, "structure": {"cell": {"a": 3.889, "b": 4.42, "c": 12.504}, "sites": [["Mg", "2a", 0, 0, 0], ["Pt", "2c", 0.5, 0.5, 0], ["Te", "4j", 0.5, 0, 0.3533]], "relaxed_in": "r²SCAN+rVV10", "starting_structure": "a calculated one from the Alexandria database"}, "ground_state": {"method": "r²SCAN+rVV10", "program": "our DFT code", "energy_above_hull_meV_per_atom": 111, "magnetic_order": "none"}, "run_times": {"this_property": ["Our DFT code, r²SCAN+rVV10 single point with Bader charges (4 atoms, 1,944 k-points): 7 s on 16 vCPUs (AMD EPYC)."]}}